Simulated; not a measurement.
{"formula": "Pd5Ag4Zn", "space_group": "P4/mmm", "property": "orbital make-up of the electronic states", "method": {"name": "r²SCAN, with Löwdin's projections of the states", "program": "our DFT code", "known_error": "In our tests on 61 crystals, our DFT code and VASP agreed within 0.05 eV on a centre and 1 point on a share nine times in ten, but another choice of orbitals often changes a share by 10 to 60% of itself, and typically moves a centre by 0.1 eV, or by 0.3 for an early metal's d and 0.7 for a metal's p."}, "notes": ["Our DFT code projects the states on free atoms' orbitals, made orthogonal by Löwdin's method, and our own script averages over energy, so counts and shares are approximate.", "A shell's centre is the mean energy of the middle 80% of its filled states, over all its element's atoms, and its marks are the means around their 10% and 90% points. Its count includes its share of the bonds, so a formally empty shell has one too.", "In our tests against measurement (in arXiv:1505.05245 and arXiv:2007.11150), r²SCAN put the d states of Zn and Cd 1.6 to 3.2 eV too high.", "Energies are from the Fermi level, and states are counted down to −12 eV, or −17 for Zn 3d. A shell may have gaps between its marks, so its centre is a mean and needn't be a level. Weight in a distant band can pull a mark far out, and the centre too.", "Densities of states are of both spins, and are converged to about 5%, except beside narrow peaks and in dips. Those at the Fermi level are averaged over about 0.1 eV, so beside a steep edge they take in its tail."], "caution": "Some of these results are doubtful; see the notes after them.", "structure": {"cell": {"a": 2.876, "c": 18.889}, "sites": [["Pd", "1a", 0, 0, 0], ["Pd", "2g", 0, 0, 0.2071], ["Pd", "2g", 0, 0, 0.4156], ["Ag", "2h", 0.5, 0.5, 0.1035], ["Ag", "2h", 0.5, 0.5, 0.3101], ["Zn", "1d", 0.5, 0.5, 0.5]], "relaxed_in": "r²SCAN", "starting_structure": "a calculated one from the Alexandria database"}, "values": {"filled_shells": {"Pd 4d": {"electrons_per_atom": 9.5, "centre_eV": -2.19, "lower_mark_eV": -4.6, "upper_mark_eV": -0.8}, "Ag 4d": {"electrons_per_atom": 9.8, "centre_eV": -4.27, "lower_mark_eV": -5.4, "upper_mark_eV": -2.2}, "Zn 3d": {"electrons_per_atom": 10.0, "centre_eV": -7.17, "lower_mark_eV": -7.5, "upper_mark_eV": -6.3}}, "states_at_the_fermi_level_per_eV_per_atom": 0.33, "mean_states_per_eV_per_atom_in_ranges_from_the_fermi_level": {"−1.5 to 0 eV": 1.29, "−0.3 to 0 eV": 0.37, "0 to 0.3 eV": 0.31, "0 to 1.5 eV": 0.25}, "shares_at_the_fermi_level_percent": {"Pd 4d": 51, "Ag 4d": 8, "the rest": 41}, "states_at_the_fermi_level_per_eV_per_atom_of_its_element": {"Pd 4d": 0.33, "Ag 4d": 0.063, "Zn 3d": 0.007}}, "ground_state": {"method": "r²SCAN", "program": "our DFT code", "energy_above_hull_meV_per_atom": 13, "magnetic_order": "none"}, "notes_on_the_results": {"notes": ["Within 1.5 eV of the Fermi level the density of states, per eV and atom and averaged over about 0.1 eV, is highest (2.12) at −1.45 eV. Within 1.5 eV of the Fermi level it is lowest (0.23) at +0.80 eV.", "The rest of the states lies in shells that aren't named, such as most elements' outer s, or in no orbital, as between the atoms. At the Fermi level it is so large that the named shells are a poor description. Most metals' empty p shells aren't projected on, so their neighbours' counts and shares take in part of that weight."]}, "run_times": {"this_property": ["Our DFT code, r²SCAN single point with density of states (10 atoms, 432 k-points, 2,116-point k-mesh for the density of states): 22 s on 16 vCPUs (AMD EPYC)."]}}